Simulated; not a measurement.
{"formula": "La7OsCl12", "space_group": "R-3", "property": "a calculation that gave no result", "of": {"calculation": "an absorption spectrum", "settings": {"gap": "HSE06", "wavelength": 589, "thickness": 500}}, "method": {"name": "an absorption spectrum, for the crystal as relaxed in r²SCAN+rVV10", "program": "dft"}, "notes": ["The remaining notes are on the crystal's structure and ground state.", "The ground state's band edges weren't searched for again with spin–orbit coupling, so its gap with that may be too wide. The ground state's two gaps alone don't show whether spin–orbit coupling has inverted the bands.", "r²SCAN+rVV10 can choose the wrong magnetic order, or give one to a crystal that really has none."], "caution": "The crystal's structure or ground state is in some doubt; see the notes after the results.", "structure": {"cell": {"a": 14.954, "c": 9.96}, "sites": [["La", "3a", 0, 0, 0], ["La", "18f", 0.0333, 0.1662, 0.3351], ["Os", "3b", 0, 0, 0.5], ["Cl", "18f", 0.0266, 0.5727, 0.1625], ["Cl", "18f", 0.0392, 0.1797, 0.8479]], "relaxed_in": "r²SCAN+rVV10", "starting_structure": "a calculated one from the Alexandria database"}, "ground_state": {"method": "r²SCAN+rVV10", "program": "dft", "energy_above_hull_meV_per_atom": 82, "magnetic_order": "antiferromagnetic", "kind_of_order_is_decided_in_this_method": false}, "notes_on_the_results": {"notes": ["The electrons settled in another state when the spectrum was calculated.", "The remaining notes are on the crystal's structure and ground state.", "The magnetic order is undecided, since the lowest states are too close to rank with confidence.", "In its magnetic order, a distortion shifts atoms by up to 0.01 Å, which is averaged out in the structure that is given.", "In r²SCAN+rVV10, a gap as narrow as this crystal's is often half the real one, or less."]}, "run_times": {"this_calculation": ["r²SCAN+rVV10 single point with independent-particle optics (40 atoms, 108 k-points, 576 bands, k·p interpolation between the k-points, spin-polarised): 8.9 min on 32 vCPUs (AMD EPYC).", "r²SCAN+rVV10 single point with independent-particle optics (40 atoms, 108 k-points, 1 k-point for the optics, 230 empty bands, spin-polarised): 39 min on 32 vCPUs (Intel Xeon).", "Together these used 25 vCPU-hours."]}}